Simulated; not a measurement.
{"formula": "InGaAs2", "space_group": "P-4m2", "property": "orbital make-up of the electronic states", "method": {"name": "r²SCAN+rVV10, with Löwdin's projections of the states", "program": "our DFT code", "known_error": "In our tests on 61 crystals, our DFT code and VASP agreed within 0.05 eV on a centre and 1 point on a share nine times in ten, but another choice of orbitals often changes a share by 10 to 60% of itself, and typically moves a centre by 0.1 eV, or by 0.3 for an early metal's d and 0.7 for a metal's p."}, "notes": ["Our DFT code projects the states on free atoms' orbitals, made orthogonal by Löwdin's method, and our own script averages over energy, so counts and shares are approximate.", "A shell's centre is the mean energy of the middle 80% of its filled states, over all its element's atoms, and its marks are the means around their 10% and 90% points. Its count includes its share of the bonds, so a formally empty shell has one too.", "Energies are from the valence-band top, and states are counted down to −17 eV. A shell may have gaps between its marks, so its centre is a mean and needn't be a level. Weight in a distant band can pull a mark far out, and the centre too.", "The shares of the highest filled and the lowest empty state are means over any states that are degenerate with them. Those within 0.3 eV can differ, since a flatter band nearby can outweigh that state.", "The rest of the states lies in shells that aren't named, such as most elements' outer s, or in no orbital, as between the atoms.", "These states are calculated without spin–orbit coupling, which would split In 5p."], "caution": "Some of these results are doubtful; see the notes after them.", "structure": {"cell": {"a": 4.136, "c": 5.898}, "sites": [["In", "1a", 0, 0, 0], ["Ga", "1c", 0.5, 0.5, 0.5], ["As", "2g", 0, 0.5, 0.2702]], "relaxed_in": "r²SCAN+rVV10", "starting_structure": "a calculated one from the Materials Project"}, "values": {"filled_shells": {"In 5s": {"electrons_per_atom": 1.0, "centre_eV": -5.98, "lower_mark_eV": -11.3, "upper_mark_eV": -3.1}, "In 5p": {"electrons_per_atom": 1.7, "centre_eV": null, "lower_mark_eV": null, "upper_mark_eV": -1.1}, "Ga 4s": {"electrons_per_atom": 1.1, "centre_eV": -7.03, "lower_mark_eV": -11.7, "upper_mark_eV": -3.9}, "Ga 4p": {"electrons_per_atom": 1.8, "centre_eV": null, "lower_mark_eV": null, "upper_mark_eV": -1.6}, "As 4s": {"electrons_per_atom": 1.5, "centre_eV": -10.88, "lower_mark_eV": -12.7, "upper_mark_eV": -6.9}, "As 4p": {"electrons_per_atom": 3.7, "centre_eV": -2.87, "lower_mark_eV": -6.1, "upper_mark_eV": -0.9}}, "shares_within_0.3_eV_of_the_valence_band_top_percent": {"As 4p": 85, "In 5p": 9, "Ga 4p": 4, "the rest": 2}, "shares_within_0.3_eV_of_the_conduction_band_bottom_percent": {"Ga 4s": 34, "As 4s": 32, "In 5s": 19, "As 4p": 10, "In 5p": 1, "Ga 4p": 1, "the rest": 2}, "shares_of_the_highest_filled_state_percent": {"As 4p": 89, "In 5p": 6, "Ga 4p": 3, "the rest": 2}, "shares_of_the_lowest_empty_state_percent": {"Ga 4s": 37, "As 4s": 37, "In 5s": 23, "As 4p": 1, "the rest": 2}}, "ground_state": {"method": "r²SCAN+rVV10", "program": "our DFT code", "energy_above_hull_meV_per_atom": 23, "magnetic_order": "none"}, "notes_on_the_results": {"notes": ["Part of In 5p lies far down, among the s bands, which pull its lower mark down to −11.2 eV, and can pull its centre too, which comes out at −4.21 eV, so neither is given as a value.", "Part of Ga 4p lies far down, among the s bands, which pull its lower mark down to −11.1 eV, and can pull its centre too, which comes out at −4.58 eV, so neither is given as a value.", "At the conduction-band bottom the band is so light that few k-points lie near it, so the shares within 0.3 eV of it may be off by 10 points.", "The remaining notes are on the crystal's structure and ground state.", "Another structure of this formula, one from Alexandria in space group I-42d, lies 15 meV per atom below the crystal.", "In r²SCAN+rVV10, a gap as narrow as this crystal's is often half the real one, or less."]}, "run_times": {"this_property": ["Our DFT code, r²SCAN+rVV10 single point with density of states (4 atoms, 245 k-points, 1,960-point k-mesh for the density of states): 28 s on 4 vCPUs (AMD EPYC)."]}}